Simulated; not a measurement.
{"material": "amorphous Zr₄₃Hf₂₉Ta₂₈ oxide", "family": "optical oxide films and glasses", "design": {"base": "Zr", "second": "Ta", "second_percent": 28, "third": "Hf", "third_percent": 29, "fourth": null, "fourth_percent": 0}, "nominal_atomic_percent": {"Hf": 9.24, "O": 68.15, "Ta": 8.92, "Zr": 13.69}, "method": "One cell of this glass, which learned potentials quenched from the melt and DFT then relaxed. One cell's values scatter about the glass's. Springs kept the hot anions from pairing. So fast a quench leaves more disorder than a real glass has, and the composition may really crystallise or unmix. VASP then calculated the cells in r²SCAN+rVV10 at one k-point, without spin. A cell counts as relaxed if no force is over 0.15 eV/Å. A learned potential proposes how the ions follow a strain or a field, and directions in which it slides are pinned. That can leave one cell's modulus a fifth too high. The moduli are Voigt's averages, an upper bound. Neighbours are counted within 1.32 times the cation's usual distance to its three nearest anions, and their means are over the cations. The mean bond length averages each kind of bond's median. The formation energy is from the elements' crystals and molecules, whose runs had their own cutoff and k-meshes, with no correction. The electrons' responses are plain r²SCAN's. The spectrum is of independent electrons on a finer mesh, with the empty bands raised by HSE06's shift. Tauc's line is fitted where α is 30,000 to 200,000 per cm, and no gap is given where it ends well below the cells' lowest transitions. The index is at 633 nm, from ε∞ in a finite field, with that spectrum's dispersion.", "check_against_measurements": {"summary": "Against measurements on dense films and bulk glasses of oxides and oxynitrides, this method's mean error, and its root-mean-square error in a change, were: density 1% low and 5% (45 cases); Young's modulus 18% low and 21% (29 cases); index 1% high and 3% (34 cases); dielectric constant κ 3% low and 37% (76 cases); Tauc gap 13% low and 23% (31 cases, and 1 with no value). Over amorphous materials of all sorts, they were 1% high and 2% for 50 bond lengths, and 1% high and 13% for 53 coordination numbers. No formation energy or thermal conductivity was compared.", "properties": {"density": {"bar": "met", "least_change_taken_as_resolved": "12%"}, "Young's modulus": {"bar": "missed, with an error in a change of 21% (23% among films), against a bar of 11% and 64% for predicting no change", "least_change_taken_as_resolved": "26%"}, "refractive index": {"bar": "missed, with an error in a change of 4.1% among films, against a bar of 3.5% and 19% for predicting no change", "least_change_taken_as_resolved": "7%"}, "dielectric constant κ": {"bar": "missed, with an error in a change of 37% (45% among films), against a bar of 15% and 90% for predicting no change", "least_change_taken_as_resolved": "57%"}, "Tauc gap": {"bar": "missed, with an error in a change of 23%, against a bar of 9% and 39% for predicting no change", "least_change_taken_as_resolved": "26%"}, "mean bond length": {"bar": "missed, with an error in a change of 2.7% among films, against a bar of 2% and 22% for predicting no change", "least_change_taken_as_resolved": "4%"}, "mean coordination number": {"bar": "missed, with an error in a change of 13% (15% among films), against a bar of 10% and 69% for predicting no change", "least_change_taken_as_resolved": "17%"}}}, "known_limit": "In the comparison with measurements, five of nine films with much La or Zr had a calculated κ of 1.6 to 1.8 times the measured one, though two of LaLuO₃ had a third too little. So a rise in κ that comes from adding either may not be real.", "atoms_in_the_cell": {"Hf": 9, "O": 69, "Ta": 10, "Zr": 13}, "density_g_per_cm3": 7.355, "youngs_modulus_gpa": 125.157, "mean_coordination": 6.469, "mean_bond_length_angstrom": 2.085, "formation_energy_ev_per_atom": -3.452, "bulk_modulus_gpa": 113.21, "shear_modulus_gpa": 47.561, "failures": [], "structure_from_the_learned_potential": {"cubic_cell_side_angstrom": 10.926, "positions_angstrom": {"Hf": [[6.43, 1.22, 8.92], [8.317, 9.873, 6.877], [3.689, 2.871, 5.204], [0.855, 2.083, 10.587], [8.135, 4.396, 9.58], [4.785, 0.061, 6.461], [7.29, 2.269, 0.975], [3.909, 10.439, 10.114], [10.157, 2.477, 3.202]], "O": [[7.845, 5.945, 3.71], [6.034, 10.335, 9.844], [5.679, 3.676, 5.296], [3.149, 4.584, 4.194], [10.303, 0.056, 6.932], [5.726, 3.238, 9.051], [6.282, 9.521, 7.22], [4.172, 9.366, 5.5], [4.347, 0.803, 8.557], [6.913, 8.251, 4.302], [5.513, 5.02, 2.556], [9.562, 0.247, 3.21], [6.302, 7.448, 1.424], [0.353, 9.394, 2.047], [9.53, 5.941, 9.586], [1.389, 5.733, 5.657], [0.824, 3.803, 0.627], [4.179, 8.522, 9.073], [1.871, 9.672, 7.454], [2.746, 1.281, 10.626], [2.615, 7.276, 7.053], [3.031, 1.073, 6.131], [3.972, 3.615, 7.165], [0.254, 8.026, 8.74], [3.993, 3.999, 0.402], [9.416, 5.724, 5.835], [2.412, 7.501, 3.992], [7.279, 8.052, 9.924], [0.827, 1.578, 4.14], [8.069, 0.718, 7.924], [8.636, 2.85, 4.32], [7.911, 2.283, 9.926], [10.169, 3.409, 9.605], [2.259, 6.213, 9.347], [1.1, 10.145, 4.897], [7.321, 4.363, 0.653], [0.832, 1.41, 8.397], [2.943, 10.798, 2.847], [8.222, 7.756, 7.481], [10.347, 0.609, 10.196], [3.726, 2.511, 2.899], [4.993, 1.041, 4.606], [4.632, 9.973, 1.001], [1.999, 9.603, 10.003], [6.072, 1.609, 6.85], [6.858, 5.728, 8.839], [2.431, 5.547, 2.025], [8.665, 8.979, 2.113], [10.289, 2.654, 6.409], [6.414, 10.303, 2.753], [5.38, 1.595, 0.362], [0.148, 4.247, 3.965], [9.23, 9.646, 8.677], [0.531, 6.733, 0.434], [10.883, 6.831, 3.203], [8.876, 6.438, 1.26], [0.59, 1.088, 1.577], [4.586, 5.923, 7.844], [8.079, 3.63, 7.707], [6.516, 6.362, 6.297], [7.789, 0.169, 0.699], [2.132, 3.672, 9.245], [9.779, 8.812, 10.883], [9.068, 8.739, 5.245], [1.759, 3.279, 6.092], [9.237, 2.262, 1.462], [7.667, 0.103, 5.198], [6.478, 2.045, 2.805], [0.444, 4.971, 7.786]], "Ta": [[10.342, 7.611, 1.575], [9.092, 7.829, 9.328], [2.255, 8.033, 8.777], [10.835, 4.482, 5.998], [7.143, 5.92, 1.949], [3.849, 4.301, 2.233], [1.57, 5.868, 3.7], [8.006, 6.962, 5.335], [1.154, 10.819, 3.102], [7.952, 9.73, 3.749]], "Zr": [[1.025, 1.206, 6.231], [0.584, 5.102, 10.051], [9.715, 10.781, 1.129], [5.998, 7.508, 8.152], [9.556, 2.015, 8.208], [6.595, 9.399, 0.67], [2.563, 5.11, 7.466], [6.889, 2.084, 4.85], [5.916, 4.414, 7.296], [0.26, 10.233, 8.721], [3.859, 2.805, 9.749], [4.805, 0.713, 2.419], [2.407, 8.716, 5.586]]}}, "structure_relaxed_by_dft": {"cubic_cell_side_angstrom": 10.881, "positions_angstrom": {"Hf": [[6.373, 1.182, 8.908], [8.279, 9.872, 6.829], [3.721, 2.87, 5.193], [0.827, 2.076, 10.6], [8.104, 4.387, 9.564], [4.786, 0.108, 6.465], [7.225, 2.194, 0.938], [3.872, 10.397, 10.127], [10.4, 2.765, 2.798]], "O": [[7.905, 5.86, 3.702], [5.947, 10.22, 9.809], [5.733, 3.651, 5.265], [3.203, 4.662, 4.245], [10.237, 0.093, 6.911], [5.689, 3.229, 9.025], [6.249, 9.521, 7.199], [4.195, 9.396, 5.426], [4.287, 0.779, 8.525], [6.915, 8.153, 4.242], [5.543, 4.983, 2.656], [9.568, 10.842, 3.202], [6.254, 7.329, 1.404], [0.358, 9.328, 1.979], [9.532, 5.898, 9.509], [1.374, 5.812, 5.654], [0.477, 3.68, 0.975], [4.153, 8.446, 9.11], [1.915, 9.648, 7.452], [2.715, 1.225, 10.677], [2.691, 7.318, 6.996], [3.005, 1.098, 6.077], [3.92, 3.651, 7.133], [0.246, 7.984, 8.624], [4.098, 3.979, 0.487], [9.41, 5.707, 5.846], [2.414, 7.588, 3.94], [7.283, 8.016, 9.898], [0.667, 1.631, 4.059], [8.012, 0.723, 7.885], [8.732, 2.846, 3.967], [7.889, 2.27, 9.85], [10.132, 3.395, 9.63], [2.229, 6.149, 9.236], [1.036, 10.174, 4.959], [7.327, 4.282, 0.688], [0.83, 1.438, 8.341], [2.825, 10.78, 2.94], [8.183, 7.733, 7.417], [10.311, 0.608, 10.125], [3.67, 2.511, 2.954], [5.018, 1.065, 4.61], [4.567, 9.925, 1.072], [1.955, 9.548, 9.975], [6.033, 1.659, 6.848], [6.836, 5.72, 8.848], [2.417, 5.514, 2.016], [8.53, 8.885, 1.975], [10.183, 2.672, 6.383], [6.398, 10.261, 2.761], [5.34, 1.557, 0.172], [0.22, 4.366, 3.939], [9.181, 9.614, 8.618], [0.591, 6.691, 0.411], [10.854, 6.872, 3.171], [8.869, 6.356, 1.214], [0.542, 1.086, 1.595], [4.589, 5.925, 7.829], [8.042, 3.649, 7.682], [6.493, 6.301, 6.287], [7.686, 0.115, 0.612], [2.016, 3.564, 9.619], [9.813, 8.774, 10.77], [9.039, 8.713, 5.217], [1.73, 3.282, 5.972], [9.137, 2.001, 1.406], [7.644, 0.139, 5.131], [6.372, 2.048, 2.743], [0.529, 4.868, 7.776]], "Ta": [[10.299, 7.58, 1.513], [9.067, 7.782, 9.227], [2.252, 8.014, 8.747], [10.807, 4.454, 5.97], [7.151, 5.84, 1.967], [3.866, 4.305, 2.306], [1.595, 5.933, 3.694], [7.972, 6.925, 5.322], [0.995, 10.754, 3.136], [7.982, 9.677, 3.709]], "Zr": [[0.983, 1.264, 6.166], [0.572, 5.056, 10.051], [9.605, 10.707, 1.078], [5.964, 7.478, 8.151], [9.5, 2.0, 8.204], [6.521, 9.282, 0.691], [2.585, 5.218, 7.325], [7.015, 2.142, 4.704], [5.914, 4.363, 7.274], [0.258, 10.196, 8.676], [3.874, 2.757, 9.832], [4.711, 0.623, 2.554], [2.431, 8.767, 5.551]]}}, "run_times": ["melt and quench on the learned potential PET-MAD-S 1.6 (with VASP's single points, to correct its pressure), 6 runs (97 to 104 atoms): 3,277 to 8,104 s each on 4 vCPUs (AMD EPYC, Intel Xeon).", "r²SCAN+rVV10 relaxation in VASP, 6 runs (97 to 104 atoms): 492 to 1,084 s each on 16 vCPUs (AMD EPYC, Intel Xeon).", "r²SCAN response to a field in VASP, 4 runs (97 to 104 atoms): 888 to 2,644 s each on 16 vCPUs (AMD EPYC, Intel Xeon).", "r²SCAN+rVV10 force constants in VASP, 4 runs (97 to 104 atoms): 425 to 994 s each on 16 vCPUs (AMD EPYC, Intel Xeon).", "r²SCAN+rVV10 elastic constants in VASP, 6 runs (97 to 104 atoms): 807 to 1,318 s each on 16 vCPUs (AMD EPYC, Intel Xeon).", "HSE06 levels in VASP, 4 runs (97 to 104 atoms): 174 to 440 s each on 16 vCPUs (AMD EPYC, Intel Xeon).", "r²SCAN optical spectrum in VASP, 4 runs (97 to 104 atoms): 926 to 1,032 s each on 16 vCPUs (AMD EPYC).", "r²SCAN response to a field in VASP (again, by damped steps, as the Born charges had missed their sum rule) (100 atoms): 3,295 s on 16 vCPUs (AMD EPYC)."]}